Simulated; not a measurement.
{"formula": "Ca4Cu", "space_group": "C2/m", "property": "relaxed structure and formation energy", "method": {"name": "r²SCAN", "program": "dft", "known_error": "On alloys and other crystals with few anions or none in our tests, it missed measured formation enthalpies by 0.05 eV per atom and volumes by 1.5% on average. Its competing phases and elements may have used any of our builds. Put on one zero, their energies agreed within 0.13 meV per atom in nine of ten, but about one magnetic run in fifty ended in another state."}, "notes": ["The hull is built from a list of measured and predicted phases of these elements, in the same method. Most of those were relaxed by a learned potential and then loosely by DFT, which in a few left the potential's cell as it was.", "In our tests the cohesive energies of 22 transition metals missed by 0.4 eV per atom on average, and a compound carries its elements' errors in proportion.", "The states at the Fermi level are averaged over about 0.1 eV.", "A label such as Ca1 counts that element's sites, in the structure's order.", "The formation energy is relative to fcc Ca and fcc Cu.", "Our list of phases has no other structure of this formula, so none was compared."], "values": {"formation_energy_eV_per_atom": -0.002, "energy_above_hull_meV_per_atom": 48, "cohesive_energy_eV_per_atom": 2.45, "band_gap_eV": 0.0, "states_at_fermi_level_per_eV_per_atom": 0.81, "unenhanced_sommerfeld_coefficient_mJ_per_K2_per_mol_of_atoms": 1.92, "density_g_per_cm3": 2.13, "volume_Å3_per_atom": 34.98, "magnetic_order": "none", "dimensions_of_bonding": 3, "is_polar": false, "nearest_neighbours_Å": {"Cu–Cu": 2.48, "Ca–Cu": 3.01}, "neighbours": {"Ca1": "2 Cu at 3.13 Å (78° apart) and 8 Ca at 3.52 to 3.96 Å", "Ca2": "2 Cu at 3.28 Å and 11 Ca at 3.52 to 4.34 Å", "Ca3": "2 Cu at 3.15 Å (46° apart) and 8 Ca at 3.75 to 3.97 Å", "Ca4": "2 Cu at 3.01 Å (49° apart) and 8 Ca at 3.56 to 3.97 Å", "Cu": "1 Cu at 2.48 Å and 8 Ca at 3.01 to 3.28 Å"}, "lowest_mixture_of_other_formulas": [{"formula": "Ca2Cu", "space_group": "Pnma", "share_of_atoms": 0.6, "formation_energy_eV_per_atom": -0.084, "structure_is_from": "the Materials Project"}, {"formula": "Ca", "share_of_atoms": 0.4}], "energy_above_that_mixture_meV_per_atom": 48}, "structure": {"cell": {"a": 15.959, "b": 6.444, "c": 7.35, "beta": 112.25}, "sites": [["Ca", "4i", 0.0687, 0, 0.3566], ["Ca", "4i", 0.1625, 0, 0.9927], ["Ca", "4i", 0.3215, 0, 0.6913], ["Ca", "4i", 0.4138, 0, 0.2598], ["Cu", "4g", 0, 0.3075, 0]], "relaxed_in": "r²SCAN", "before_relaxation": {"source": "a calculated one from the Alexandria database", "space_group": "C2/m", "cell": {"a": 16.041, "b": 6.355, "c": 7.383, "beta": 112.41}, "sites": [["Ca", "4i", 0.0694, 0, 0.3624], ["Ca", "4i", 0.1634, 0, 0.9947], ["Ca", "4i", 0.321, 0, 0.6932], ["Ca", "4i", 0.414, 0, 0.262], ["Cu", "4g", 0, 0.3005, 0]]}}, "notes_on_the_results": {"notes": ["DFT reaches this structure both by itself and after a learned potential has taken the relaxation's first steps. No distortion of lower symmetry was looked for, except any that an order of spins or orbitals brings, so the crystal may be unstable against one.", "The relaxed crystal is itself among the listed phases, one from Alexandria.", "No lower state came from starting with parallel or opposed spins. The first, coarse run had moments, which died in the relaxation."]}, "run_times": {"relaxation_and_ground_state": ["The learned potential PET-MAD, first guess at the structure, which DFT may not use (10 atoms): 13 s on 4 vCPUs (Intel Xeon).", "r²SCAN single point, 9 runs (10 atoms): from 14 s (100 k-points, light settings) to 3.0 min (100 k-points, spin-polarised, light settings) on 4 vCPUs, summing to 8.5 min.", "r²SCAN single point, 3 runs (10 atoms, 100 k-points, spin-polarised, light settings): 15 to 27 s each on 16 vCPUs (AMD EPYC), summing to 61 s.", "r²SCAN relaxation, 3 runs (10 atoms, spin-polarised): from 23 s (48 k-points, 4 steps) to 95 s (120 k-points, 8 steps) on 16 vCPUs (AMD EPYC), summing to 2.5 min.", "r²SCAN relaxation (10 atoms, 120 k-points, spin-polarised, 8 steps): 7 s on one H100 GPU.", "r²SCAN single point with band energies (10 atoms, 128 k-points, bands at 218 k-points): 3 s on one H100 GPU.", "Together these used 91 vCPU-minutes and 10 s of an H100."]}}